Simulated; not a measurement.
{"formula": "MgGaCrS4", "space_group": "Imma", "property": "shifts of the vibrations at Γ with pressure", "method": {"name": "harmonic modes at Γ, from force constants by displacements in r²SCAN, in cells with 2% less and more volume, with the shape and atoms relaxed, in the same magnetic order", "program": "The DFT code, with our own scripts for the modes and their slopes", "known_error": "We haven't tested a magnet's slopes against measurement, but in 14 insulators without moments, half of 62 measured slopes, all under 10 cm⁻¹ per GPa, were met within 0.4."}, "notes": ["A Grüneisen parameter is −d ln ν/d ln V, and a slope is that times the frequency over the bulk modulus, both at zero pressure and 0 K.", "In our tests, two codes' Grüneisen parameters differed by up to 0.15 for lines above 170 cm⁻¹, and mostly by up to 0.4 for those from 90 to 150, and none under 90 was compared. For a line near 90 cm⁻¹ that pressure softens fast, they were −5.9 and −4.4.", "Polar modes are taken at their transverse frequencies.", "The remaining notes are on the crystal's structure and ground state.", "r²SCAN can choose the wrong magnetic order, or give one to a crystal that really has none."], "caution": "The crystal's structure or ground state is in some doubt; see the notes after the results.", "values": {"highest_mode_slope_cm-1_per_GPa": 6.1, "highest_mode_gruneisen_parameter": 1.32, "least_gruneisen_parameter_of_modes_from_50_cm-1": -0.5, "modes": [{"frequency_cm-1": 87, "symmetry": "Au", "allowed_in": "neither Raman nor infrared", "gruneisen_parameter": 0.7, "slope_cm-1_per_GPa": 0.7, "kinetic_energy_and_motion": "Ga 85%"}, {"frequency_cm-1": 91, "symmetry": "B3u", "allowed_in": "infrared", "gruneisen_parameter": -0.1, "slope_cm-1_per_GPa": -0.1, "kinetic_energy_and_motion": "Ga 71%, S 17%"}, {"frequency_cm-1": 118, "symmetry": "B2u", "allowed_in": "infrared", "gruneisen_parameter": -0.4, "slope_cm-1_per_GPa": -0.5, "kinetic_energy_and_motion": "Cr 39%, S 35%, Ga 26%"}, {"frequency_cm-1": 119, "symmetry": "B3u", "allowed_in": "infrared", "gruneisen_parameter": 0.4, "slope_cm-1_per_GPa": 0.6, "kinetic_energy_and_motion": "Ga 54%, Mg 21%, S 20%"}, {"frequency_cm-1": 135, "symmetry": "B1u", "allowed_in": "infrared", "gruneisen_parameter": 0.5, "slope_cm-1_per_GPa": 0.8, "kinetic_energy_and_motion": "Ga 59%, S 19%"}, {"frequency_cm-1": 146, "symmetry": "B1u", "allowed_in": "infrared", "gruneisen_parameter": 0.9, "slope_cm-1_per_GPa": 1.6, "kinetic_energy_and_motion": "Ga 46%, Cr 23%, S 16%"}, {"frequency_cm-1": 147, "symmetry": "B2u", "allowed_in": "infrared", "gruneisen_parameter": -0.5, "slope_cm-1_per_GPa": -0.8, "kinetic_energy_and_motion": "S 40%, Cr 32%, Mg 25%"}, {"frequency_cm-1": 162, "symmetry": "Au", "allowed_in": "neither Raman nor infrared", "gruneisen_parameter": 0.4, "slope_cm-1_per_GPa": 0.7, "kinetic_energy_and_motion": "Cr 51%, S 38%"}, {"frequency_cm-1": 170, "symmetry": "B2g", "allowed_in": "Raman", "gruneisen_parameter": 1.07, "slope_cm-1_per_GPa": 2.1, "kinetic_energy_and_motion": "S 74%, Mg 26%"}, {"frequency_cm-1": 171, "symmetry": "B1g", "allowed_in": "Raman", "gruneisen_parameter": 1.47, "slope_cm-1_per_GPa": 3.0, "kinetic_energy_and_motion": "S 100%"}, {"frequency_cm-1": 176, "symmetry": "B3g", "allowed_in": "Raman", "gruneisen_parameter": 0.78, "slope_cm-1_per_GPa": 1.6, "kinetic_energy_and_motion": "S 61%, Mg 39%"}, {"frequency_cm-1": 177, "symmetry": "Ag", "allowed_in": "Raman", "gruneisen_parameter": 0.88, "slope_cm-1_per_GPa": 1.8, "kinetic_energy_and_motion": "S 61%, Mg 39%"}, {"frequency_cm-1": 195, "symmetry": "B2g", "allowed_in": "Raman", "gruneisen_parameter": 1.28, "slope_cm-1_per_GPa": 2.9, "kinetic_energy_and_motion": "S 75%, Mg 25%"}, {"frequency_cm-1": 221, "symmetry": "B3g", "allowed_in": "Raman", "gruneisen_parameter": 1.22, "slope_cm-1_per_GPa": 3.2, "kinetic_energy_and_motion": "S 93%; stretches Cr–S"}, {"frequency_cm-1": 222, "symmetry": "B3u", "allowed_in": "infrared", "gruneisen_parameter": 1.69, "slope_cm-1_per_GPa": 4.4, "kinetic_energy_and_motion": "S 81%, Ga 19%"}, {"frequency_cm-1": 225, "symmetry": "Ag", "allowed_in": "Raman", "gruneisen_parameter": 1.1, "slope_cm-1_per_GPa": 2.9, "kinetic_energy_and_motion": "S 90%"}, {"frequency_cm-1": 236, "symmetry": "B1u", "allowed_in": "infrared", "gruneisen_parameter": 1.04, "slope_cm-1_per_GPa": 2.9, "kinetic_energy_and_motion": "Ga 47%, S 40%"}, {"frequency_cm-1": 237, "symmetry": "B1g", "allowed_in": "Raman", "gruneisen_parameter": 1.1, "slope_cm-1_per_GPa": 3.1, "kinetic_energy_and_motion": "S 100%; stretches Cr–S"}, {"frequency_cm-1": 243, "symmetry": "B3u", "allowed_in": "infrared", "gruneisen_parameter": 1.33, "slope_cm-1_per_GPa": 3.8, "kinetic_energy_and_motion": "S 57%, Ga 27%, Mg 16%"}, {"frequency_cm-1": 243, "symmetry": "B2u", "allowed_in": "infrared", "gruneisen_parameter": 1.47, "slope_cm-1_per_GPa": 4.2, "kinetic_energy_and_motion": "S 52%, Ga 37%"}, {"frequency_cm-1": 270, "symmetry": "Au", "allowed_in": "neither Raman nor infrared", "gruneisen_parameter": 1.32, "slope_cm-1_per_GPa": 4.2, "kinetic_energy_and_motion": "S 74%, Cr 21%"}, {"frequency_cm-1": 272, "symmetry": "B1u", "allowed_in": "infrared", "gruneisen_parameter": 1.07, "slope_cm-1_per_GPa": 3.4, "kinetic_energy_and_motion": "S 67%"}, {"frequency_cm-1": 286, "symmetry": "B2g", "allowed_in": "Raman", "gruneisen_parameter": 1.02, "slope_cm-1_per_GPa": 3.4, "kinetic_energy_and_motion": "S 91%"}, {"frequency_cm-1": 288, "symmetry": "B3g", "allowed_in": "Raman", "gruneisen_parameter": 0.98, "slope_cm-1_per_GPa": 3.3, "kinetic_energy_and_motion": "S 86%; stretches Cr–S"}, {"frequency_cm-1": 289, "symmetry": "Ag", "allowed_in": "Raman", "gruneisen_parameter": 1.0, "slope_cm-1_per_GPa": 3.4, "kinetic_energy_and_motion": "S 91%"}, {"frequency_cm-1": 293, "symmetry": "Au", "allowed_in": "neither Raman nor infrared", "gruneisen_parameter": 1.61, "slope_cm-1_per_GPa": 5.5, "kinetic_energy_and_motion": "S 75%, Cr 25%; stretches Cr–S"}, {"frequency_cm-1": 298, "symmetry": "B2u", "allowed_in": "infrared", "gruneisen_parameter": 1.49, "slope_cm-1_per_GPa": 5.2, "kinetic_energy_and_motion": "S 50%, Cr 48%; stretches Cr–S"}, {"frequency_cm-1": 307, "symmetry": "B3u", "allowed_in": "infrared", "gruneisen_parameter": 1.24, "slope_cm-1_per_GPa": 4.5, "kinetic_energy_and_motion": "Cr 52%, Mg 31%; stretches Cr–S"}, {"frequency_cm-1": 308, "symmetry": "B1u", "allowed_in": "infrared", "gruneisen_parameter": 1.21, "slope_cm-1_per_GPa": 4.4, "kinetic_energy_and_motion": "Cr 66%, Mg 18%; stretches Cr–S"}, {"frequency_cm-1": 312, "symmetry": "B2u", "allowed_in": "infrared", "gruneisen_parameter": 1.19, "slope_cm-1_per_GPa": 4.4, "kinetic_energy_and_motion": "Cr 54%, Mg 26%; stretches Cr–S"}, {"frequency_cm-1": 316, "symmetry": "B1u", "allowed_in": "infrared", "gruneisen_parameter": 1.35, "slope_cm-1_per_GPa": 5.0, "kinetic_energy_and_motion": "Cr 48%, S 40%; stretches Cr–S"}, {"frequency_cm-1": 365, "symmetry": "B1u", "allowed_in": "infrared", "gruneisen_parameter": 1.67, "slope_cm-1_per_GPa": 7.2, "kinetic_energy_and_motion": "S 80%; stretches Mg–S and Cr–S"}, {"frequency_cm-1": 371, "symmetry": "B2u", "allowed_in": "infrared", "gruneisen_parameter": 1.92, "slope_cm-1_per_GPa": 8.4, "kinetic_energy_and_motion": "S 63%, Mg 29%; stretches Mg–S"}, {"frequency_cm-1": 371, "symmetry": "B3g", "allowed_in": "Raman", "gruneisen_parameter": 1.92, "slope_cm-1_per_GPa": 8.4, "kinetic_energy_and_motion": "S 59%, Mg 41%; stretches Mg–S"}, {"frequency_cm-1": 372, "symmetry": "Ag", "allowed_in": "Raman", "gruneisen_parameter": 1.94, "slope_cm-1_per_GPa": 8.5, "kinetic_energy_and_motion": "S 65%, Mg 35%; stretches Mg–S"}, {"frequency_cm-1": 373, "symmetry": "B3u", "allowed_in": "infrared", "gruneisen_parameter": 1.87, "slope_cm-1_per_GPa": 8.2, "kinetic_energy_and_motion": "S 63%, Mg 23%; stretches Mg–S and Cr–S"}, {"frequency_cm-1": 374, "symmetry": "B2g", "allowed_in": "Raman", "gruneisen_parameter": 2.02, "slope_cm-1_per_GPa": 8.9, "kinetic_energy_and_motion": "S 60%, Mg 40%; stretches Mg–S"}, {"frequency_cm-1": 382, "symmetry": "B1u", "allowed_in": "infrared", "gruneisen_parameter": 1.66, "slope_cm-1_per_GPa": 7.5, "kinetic_energy_and_motion": "S 76%, Mg 17%; stretches Mg–S"}, {"frequency_cm-1": 389, "symmetry": "Ag", "allowed_in": "Raman", "gruneisen_parameter": 1.32, "slope_cm-1_per_GPa": 6.1, "kinetic_energy_and_motion": "S 93%; stretches Mg–S"}], "bulk_modulus_GPa": 85, "percent_change_of_axes_for_1_percent_of_volume": {"a": 0.35, "b": 0.35, "c": 0.3}}, "structure": {"cell": {"a": 7.219, "b": 7.23, "c": 10.283}, "sites": [["Mg", "4e", 0, 0.25, 0.6262], ["Ga", "4c", 0.25, 0.25, 0.25], ["Cr", "4a", 0, 0, 0], ["S", "8h", 0, 0.0209, 0.2353], ["S", "8i", 0.2248, 0.25, 0.0103]], "relaxed_in": "r²SCAN", "starting_structure": "a calculated one from the Alexandria database"}, "ground_state": {"method": "r²SCAN", "program": "dft", "energy_above_hull_meV_per_atom": 60, "magnetic_order": "antiferromagnetic"}, "notes_on_the_results": {"notes": ["A separate calculation of its harmonic spectrum, by frozen waves, found no imaginary mode at its own wavevectors.", "The remaining notes are on the crystal's structure and ground state.", "Without a U, the gap in r²SCAN of a compound with moments on an open d shell can be several times too narrow."]}, "run_times": {"this_property": ["r²SCAN relaxation in a fixed cell, 6 runs (28 atoms, 72 k-points, spin-polarised): from 28 s (1 step) to 56 s (4 steps) on 16 vCPUs (Intel Xeon), summing to 4.1 min.", "r²SCAN finite-difference Γ-point phonons with their ground state, 3 runs (28 atoms, 36 k-points, spin-polarised): 5.6 to 13 min each on 16 vCPUs (Intel Xeon), summing to 27 min.", "Together these used 8.3 vCPU-hours."]}}